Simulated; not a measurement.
{"formula": "CrRu5Si4", "space_group": "P4/mmm", "property": "Mössbauer parameters", "of": {"nucleus": "99Ru"}, "method": {"name": "r²SCAN", "program": "dft", "known_error": "In our tests its isomer shifts missed 11 measured ones by 0.06 mm/s on average, of a range of 1.9."}, "notes": ["The parameters are for atoms at rest. Velocities are for the γ ray of 89.4 keV. The coupling is eQVzz, for the excited level's tabulated quadrupole moment Q of +231 mb (Stone, IAEA, INDC(NDS)-0833, 2021). A site's number counts its element's sites in the structure's order.", "The hyperfine field rests on the calculated magnetic order, leaves out its orbital and dipolar parts, which can be as large, and isn't given as a value. In our tests on two oxides, with parallel spins, it was 0.9 and 2.9 times the measured one.", "The isomer shift is against Ru metal, from the density at the nucleus by a straight line that is fitted to the measured shifts of 11 sites. Four of those are complex ions, which we calculated in salts of our own choice. We haven't compared this nucleus's calculated couplings with measured ones.", "The gradients are those of the magnetic state, whose order, uneven filling of the orbitals or slight distortion can give a site a gradient or an asymmetry that the structure's symmetry forbids.", "The remaining notes are on the crystal's structure and ground state.", "r²SCAN puts the magnetic metals Cr, Fe and Co too low in energy beside many of their compounds, so one that has been made can seem unstable, most of all where that element is among its competing phases.", "r²SCAN can give a metal moments that are too large, or that the real one lacks, and can choose the wrong order."], "structure": {"cell": {"a": 2.905, "c": 14.9}, "sites": [["Cr", "1a", 0, 0, 0], ["Ru", "1d", 0.5, 0.5, 0.5], ["Ru", "2h", 0.5, 0.5, 0.1131], ["Ru", "2h", 0.5, 0.5, 0.3056], ["Si", "2g", 0, 0, 0.2025], ["Si", "2g", 0, 0, 0.4013]], "relaxed_in": "r²SCAN", "starting_structure": "a calculated one from the Alexandria database"}, "values": {"sites": {"Ru1": {"isomer_shift_mm_per_s": -0.44, "quadrupole_coupling_mm_per_s": -0.08, "Vzz_1e21_V_per_m2": -1.0, "asymmetry": 0, "Vzz_axis": "along c", "contact_hyperfine_field_T": null}, "Ru2": {"isomer_shift_mm_per_s": -0.26, "quadrupole_coupling_mm_per_s": 0.12, "Vzz_1e21_V_per_m2": 1.49, "asymmetry": 0, "Vzz_axis": "along c", "contact_hyperfine_field_T": null}, "Ru3": {"isomer_shift_mm_per_s": -0.45, "quadrupole_coupling_mm_per_s": -0.1, "Vzz_1e21_V_per_m2": -1.3, "asymmetry": 0, "Vzz_axis": "along c", "contact_hyperfine_field_T": null}}, "mean_isomer_shift_mm_per_s": -0.37}, "ground_state": {"method": "r²SCAN", "program": "dft", "energy_above_hull_meV_per_atom": 58, "magnetic_order": "antiferromagnetic"}, "notes_on_the_results": {"notes": ["At Ru1, a coarser mesh of k-points changes the quadrupole coupling by 0.02 mm/s.", "At Ru1 the calculation gives a contact hyperfine field of zero.", "At Ru2, a coarser mesh of k-points changes the quadrupole coupling by 0.01 mm/s.", "At Ru2 the calculation gives a contact hyperfine field of zero.", "At Ru3, a coarser mesh of k-points changes the quadrupole coupling by 0.02 mm/s.", "At Ru3 the calculation gives a contact hyperfine field of zero.", "By Löwdin's projections, Ru1's d orbitals hold 7.58 electrons, and dxy + dx²−y² − (dxz + dyz)/2 − dz² is +0.01, with z along the axis of Vzz; Ru2's d orbitals hold 7.53 electrons, and dxy + dx²−y² − (dxz + dyz)/2 − dz² is −0.03, with z along the axis of Vzz; Ru3's d orbitals hold 7.59 electrons, and dxy + dx²−y² − (dxz + dyz)/2 − dz² is +0.01, with z along the axis of Vzz. These counts move charge from anions to cations, so they compare only between sites with like neighbours, and to about 0.03 electron. A positive imbalance makes Vzz more positive, but uneven p orbitals, which aren't counted, often outweigh it."]}, "run_times": {"this_property": ["r²SCAN single point with electric field gradients, 2 runs (20 atoms, spin-polarised): 18 s (400 k-points) and 34 s (1,024 k-points) on 16 vCPUs (AMD EPYC).", "r²SCAN single point (20 atoms, 576 k-points, spin-polarised): 33 s on 16 vCPUs (AMD EPYC).", "Together these used 23 vCPU-minutes."]}}